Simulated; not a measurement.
{"formula": "Nb4Al2C", "space_group": "Fd-3m", "property": "orbital make-up of the electronic states", "method": {"name": "r²SCAN, with Löwdin's projections of the states", "program": "our DFT code", "known_error": "In our tests on 61 crystals, our DFT code and VASP agreed within 0.05 eV on a centre and 1 point on a share nine times in ten, but another choice of orbitals often changes a share by 10 to 60% of itself, and typically moves a centre by 0.1 eV, or by 0.3 for an early metal's d and 0.7 for a metal's p."}, "notes": ["Our DFT code projects the states on free atoms' orbitals, made orthogonal by Löwdin's method, and our own script averages over energy, so counts and shares are approximate.", "A shell's centre is the mean energy of the middle 80% of its filled states, over all its element's atoms, and its marks are the means around their 10% and 90% points. Its count includes its share of the bonds, so a formally empty shell has one too.", "Energies are from the Fermi level, and states are counted down to −17 eV. A shell may have gaps between its marks, so its centre is a mean and needn't be a level. Weight in a distant band can pull a mark far out, and the centre too.", "Densities of states are of both spins, and are converged to about 5%, except beside narrow peaks and in dips. Those at the Fermi level are averaged over about 0.1 eV, so beside a steep edge they take in its tail.", "The rest of the states lies in shells that aren't named, such as most elements' outer s, or in no orbital, as between the atoms. Most metals' empty p shells aren't projected on, so their neighbours' counts and shares take in part of that weight."], "values": {"filled_shells": {"Nb 4d": {"electrons_per_atom": 4.2, "centre_eV": -2.4, "lower_mark_eV": -5.4, "upper_mark_eV": -0.6}, "Al 3p": {"electrons_per_atom": 2.2, "centre_eV": -2.76, "lower_mark_eV": -5.9, "upper_mark_eV": -0.8}, "C 2p": {"electrons_per_atom": 3.2, "centre_eV": -3.77, "lower_mark_eV": -5.4, "upper_mark_eV": -2.1}}, "states_at_the_fermi_level_per_eV_per_atom": 0.29, "mean_states_per_eV_per_atom_in_ranges_from_the_fermi_level": {"−1.5 to 0 eV": 0.67, "−0.3 to 0 eV": 0.23, "0 to 0.3 eV": 0.45, "0 to 1.5 eV": 0.59}, "shares_at_the_fermi_level_percent": {"Nb 4d": 85, "Al 3p": 6, "C 2p": 4, "the rest": 5}, "states_at_the_fermi_level_per_eV_per_atom_of_its_element": {"Nb 4d": 0.43, "Al 3p": 0.062, "C 2p": 0.072}}, "structure": {"origin_choice": 2, "cell": {"a": 11.98}, "sites": [["Nb", "16c", 0, 0, 0], ["Nb", "48f", 0.4329, 0.125, 0.125], ["Al", "32e", 0.2157, 0.2157, 0.2157], ["C", "16d", 0.5, 0.5, 0.5]], "relaxed_in": "r²SCAN", "starting_structure": "a calculated one from the Alexandria database"}, "ground_state": {"method": "r²SCAN", "program": "our DFT code", "energy_above_hull_meV_per_atom": 67, "magnetic_order": "none"}, "notes_on_the_results": {"notes": ["Within 1.5 eV of the Fermi level the density of states, per eV and atom and averaged over about 0.1 eV, is highest (0.98) at −1.10 eV. It stays above half of that from −1.53 to −0.33 eV, which reaches beyond those 1.5 eV. Within 1.5 eV of the Fermi level it is lowest (0.21) at −0.15 eV."]}, "run_times": {"this_property": ["Our DFT code, r²SCAN single point with density of states (28 atoms, 5×5×5 k-mesh, 10×10×10 k-mesh for the density of states): 32 s on 16 vCPUs (AMD EPYC)."]}}